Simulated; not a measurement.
{"formula": "TlZnInCl6", "space_group": "P312", "property": "orbital make-up of the electronic states", "method": {"name": "r²SCAN+rVV10, with Löwdin's projections of the states", "program": "our DFT code", "known_error": "In our tests on 61 crystals, our DFT code and VASP agreed within 0.05 eV on a centre and 1 point on a share nine times in ten, but another choice of orbitals often changes a share by 10 to 60% of itself, and typically moves a centre by 0.1 eV, or by 0.3 for an early metal's d and 0.7 for a metal's p."}, "notes": ["Our DFT code projects the states on free atoms' orbitals, made orthogonal by Löwdin's method, and our own script averages over energy, so counts and shares are approximate.", "A shell's centre is the mean energy of the middle 80% of its filled states, over all its element's atoms, and its marks are the means around their 10% and 90% points. Its count includes its share of the bonds, so a formally empty shell has one too.", "In our tests against measurement (in arXiv:1505.05245 and arXiv:2007.11150), r²SCAN put the d states of Zn and Cd 1.6 to 3.2 eV too high.", "Energies are from the valence-band top, and states are counted down to −17 eV. A shell may have gaps between its marks, so its centre is a mean and needn't be a level. Weight in a distant band can pull a mark far out, and the centre too.", "The shares of the highest filled and the lowest empty state are means over any states that are degenerate with them. Those within 0.3 eV can differ, since a flatter band nearby can outweigh that state.", "The rest of the states lies in shells that aren't named, such as most elements' outer s, or in no orbital, as between the atoms. Most metals' empty p shells aren't projected on, so their neighbours' counts and shares take in part of that weight.", "These states are calculated without spin–orbit coupling, which would split In 5p and Tl 6p.", "The remaining notes are on the crystal's structure and ground state.", "Without spin–orbit coupling, the gap in r²SCAN+rVV10 of a halide of Tl or Pb is typically about 10% too narrow.", "With spin–orbit coupling a gap in r²SCAN+rVV10 is usually too narrow, so it needn't be nearer the real one than the gap without."], "values": {"filled_shells": {"Tl 6s": {"electrons_per_atom": 2.0, "centre_eV": -2.77, "lower_mark_eV": -4.8, "upper_mark_eV": -0.3}, "Tl 6p": {"electrons_per_atom": 0.7, "centre_eV": null, "lower_mark_eV": null, "upper_mark_eV": -1.4}, "Zn 3d": {"electrons_per_atom": 10.0, "centre_eV": -5.46, "lower_mark_eV": -5.7, "upper_mark_eV": -4.4}, "In 5s": {"electrons_per_atom": 0.8, "centre_eV": -6.78, "lower_mark_eV": -15.0, "upper_mark_eV": -4.6}, "In 5p": {"electrons_per_atom": 1.4, "centre_eV": null, "lower_mark_eV": null, "upper_mark_eV": -2.4}, "Cl 3p": {"electrons_per_atom": 5.5, "centre_eV": -2.1, "lower_mark_eV": -4.4, "upper_mark_eV": -1.0}}, "shares_within_0.3_eV_of_the_valence_band_top_percent": {"Cl 3p": 66, "Tl 6s": 30, "Zn 3d": 2, "the rest": 1}, "shares_within_0.3_eV_of_the_conduction_band_bottom_percent": {"In 5s": 47, "Cl 3p": 32, "Tl 6p": 10, "the rest": 10}, "shares_of_the_highest_filled_state_percent": {"Cl 3p": 66, "Tl 6s": 31, "Zn 3d": 2, "the rest": 1}, "shares_of_the_lowest_empty_state_percent": {"In 5s": 43, "Cl 3p": 29, "Tl 6p": 16, "the rest": 12}}, "structure": {"cell": {"a": 6.445, "c": 6.986}, "sites": [["Tl", "1a", 0, 0, 0], ["Zn", "1d", "1/3", "2/3", 0.5], ["In", "1f", "2/3", "1/3", 0.5], ["Cl", "6l", 0.0078, 0.3734, 0.7046]], "relaxed_in": "r²SCAN+rVV10", "starting_structure": "a calculated one from the Alexandria database"}, "ground_state": {"method": "r²SCAN+rVV10", "program": "our DFT code", "energy_above_hull_meV_per_atom": 27, "magnetic_order": "none"}, "notes_on_the_results": {"notes": ["Part of Tl 6p lies far down, among the s bands, which pull its lower mark down to −14.8 eV, and can pull its centre too, which comes out at −5.01 eV, so neither is given as a value.", "Part of In 5p lies far down, among the s bands, which pull its lower mark down to −14.7 eV, and can pull its centre too, which comes out at −7.83 eV, so neither is given as a value."]}, "run_times": {"this_property": ["Our DFT code, r²SCAN+rVV10 single point with density of states (9 atoms, 100 k-points, 800-point k-mesh for the density of states): 25 s on 16 vCPUs (Intel Xeon)."]}}